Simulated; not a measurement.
{"formula": "Mg6Sn2Si", "space_group": "Immm", "property": "dielectric response", "method": {"name": "r²SCAN perturbation theory, at 0 K", "program": "dft", "known_error": "In our tests against measurements, in r²SCAN, electronic permittivities of main-group and closed-shell compounds were typically 4% too high (65 crystals), and static ones from 20 to 40 were 16% off (20, mostly measured at room temperature)."}, "notes": ["The indices and the reflectance, at normal incidence, hold well below the gap and above the vibrations, and the polarisability is by Clausius and Mossotti's relation. A single permittivity is a mean over directions, and the single index and the reflectance follow from the mean electronic permittivity. The principal indices are listed lowest first, and the birefringence is their spread.", "Tensors have x along a and y in the plane of a and b, and a Born tensor is that of the atom at its site's listed position, with a row for each direction of the field. An element's sites are numbered in the structure's order.", "The listed frequencies are harmonic, at Γ and transverse, with each degenerate set given once. Stability away from Γ wasn't calculated.", "The values leave out spin–orbit coupling."], "caution": "Some of these results are doubtful; see the notes after them.", "values": {"static_permittivity": 21.6, "electronic_permittivity": 14.5, "ionic_permittivity": 7.06, "refractive_index": 3.81, "principal_refractive_indices": [3.799, 3.805, 3.817], "birefringence": 0.018, "reflectance_below_the_gap": 0.341, "electronic_polarisability_Å3_per_formula_unit": 42.5, "static_permittivity_tensor": [[21.9, 0, 0], [0, 21.5, 0], [0, 0, 21.2]], "electronic_permittivity_tensor": [[14.4, 0, 0], [0, 14.6, 0], [0, 0, 14.5]], "born_charges_e": [{"site": "Mg1", "mean": 1.86, "tensor": [[1.93, 0, 0], [0, 1.85, 0], [0, 0, 1.8]]}, {"site": "Mg2", "mean": 1.83, "tensor": [[1.79, 0, 0], [0, 1.84, 0.01], [0, -0.02, 1.85]]}, {"site": "Sn", "mean": -3.53, "tensor": [[-3.5, 0, 0], [0, -3.61, 0], [0, 0, -3.49]]}, {"site": "Si", "mean": -3.96, "tensor": [[-4.0, 0, 0], [0, -3.86, 0], [0, 0, -4.01]]}], "infrared_active_frequencies_cm-1": [129, 138, 165, 166, 196, 223, 229, 246, 258, 266, 294], "permittivity_that_each_adds": [0.19, 0.1, 0.72, 0.05, 1.15, 1.96, 0.65, 0.34, 0.44, 1.03, 0.44], "other_optical_frequencies_cm-1": [78, 103, 115, 157, 168, 188, 194, 222, 235, 238, 239, 240, 279], "highest_polar_longitudinal_frequency_cm-1": 315}, "structure": {"cell": {"a": 4.684, "b": 6.629, "c": 14.027}, "sites": [["Mg", "4g", 0, 0.2629, 0], ["Mg", "8l", 0, 0.2428, 0.3399], ["Sn", "4i", 0, 0, 0.1662], ["Si", "2c", 0.5, 0.5, 0]], "relaxed_in": "r²SCAN", "starting_structure": "a calculated one from the Materials Project"}, "ground_state": {"method": "r²SCAN", "program": "dft", "energy_above_hull_meV_per_atom": 11, "magnetic_order": "none"}, "notes_on_the_results": {"notes": ["The k-mesh may be coarse for the vibrations. It wasn't refined further, since a small error in their forces would change the static permittivity by under 4%.", "The least direct gap is only 0.42 eV in r²SCAN, whose gaps are usually too narrow, so the electronic permittivity and the figures that grow with it may be too large. In our tests r²SCAN's ε∞ was 7% above measurement in GaAs, but 29% in Cu₂O, whose band edge has d states.", "Of the 7.06 that the ions add to the mean permittivity, 1.96 comes from the vibration at 223 cm⁻¹ (kinetic energy 64% Mg, 22% Si and 14% Sn), 1.15 from that at 196 cm⁻¹ (74% Mg and 26% Sn) and 1.03 from that at 266 cm⁻¹ (77% Si and 23% Mg). The lowest vibration that adds 0.1 or more is at 129 cm⁻¹ (44% Mg, 30% Si and 26% Sn), and adds 0.19. The polar vibrations' mean frequency, weighted by what each adds and taken over inverse squares, is 211 cm⁻¹.", "The lowest optical vibration's kinetic energy is 85% Sn and 15% Mg, and the highest one's 53% Mg and 47% Si.", "With so narrow a gap the electronic permittivity can be far off.", "The structure's symmetry forbids piezoelectricity.", "The remaining notes are on the crystal's structure and ground state.", "In r²SCAN, a gap as narrow as this crystal's is often half the real one, or less."]}, "run_times": {"this_property": ["r²SCAN DFPT Γ-point phonons, permittivity and Born charges with their ground state (9 atoms, 200 k-points, further k-points of its own for the field's response): 74 s on 16 vCPUs (AMD EPYC)."]}}